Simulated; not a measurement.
{"formula": "Ag3ZnAl2", "space_group": "Imma", "property": "optical response and colour of a metal", "method": {"name": "r²SCAN", "program": "dft", "known_error": "In our tests on 21 metals, its reflectance near 633 nm missed the measured one by 4 percentage points in the median, but by 19 to 28 in copper, TiN and AuAl₂, and in an earlier test by 38 in VN."}, "notes": ["The spectrum is that of independent particles, without local fields or spin–orbit coupling. The free electrons' damping isn't calculated, but taken as 0.1 eV. The transitions between bands are smeared by 0.1 eV, and their lifetimes, which would smooth peaks and dips, are left out.", "A reflectance is a flat surface's at normal incidence, and the colour is that of its mirror reflection in daylight. They and ε are means over polarisations. The film is free-standing and has that mean ε, and the sunlight is AM1.5G. The sphere is far smaller than the wavelength, and a value for a range is a mean over photon energy.", "r²SCAN puts the filled d bands of Ag too high, so any transitions from them begin too low, in a true metal by some tenths of an eV.", "The lowest plasmon is taken as the first energy at which ε₁ rises through zero with an ε₂ under 2, or under 5 if that zero is sharp. The strongest peak of energy loss can lie far higher. Over 8 eV ε₁ often grazes zero, so the plasmon can be many eV wide, and another zero could have counted. Its energy hasn't been tested against measurement."], "values": {"unscreened_plasma_energy_of_free_electrons_eV": 7.03, "least_unscreened_plasma_energy_over_polarisations_eV": 6.45, "polarisation_of_plasmon_and_onset": "along b", "lowest_plasmon_eV": 11.17, "interband_onset_eV": null, "reflectance_percent": {"450 nm": 69, "550 nm": 73, "633 nm": 76, "650 nm": 77}, "permittivity_at_633_nm": {"ε1": -20, "ε2": 18}, "interband_ε2": {"0.5 eV": 66, "0.75 eV": 38, "1 eV": 51, "1.25 eV": 38, "1.5 eV": 27, "2 eV": 17, "3 eV": 9.7, "5 eV": 2.9}, "plasmonic_quality_−ε1/ε2_at_633_nm": 1.1, "colour_CIELAB": {"L*": 89, "a*": 1, "b*": 4, "C*": 4}, "sunlight_absorbed_by_an_opaque_piece_percent": 22, "daylight_through_a_10_nm_film_percent": 22, "width_of_hyperbolic_range_eV": 0.0, "absorption_of_a_small_sphere_in_water_um2_per_um3": {"400 to 700 nm": 13, "700 to 1350 nm": 2.5}, "mean_interband_ε2_from_800_to_2500_nm": 41}, "structure": {"cell": {"a": 4.069, "b": 7.694, "c": 12.278}, "sites": [["Ag", "4a", 0, 0, 0], ["Ag", "8h", 0, 0.0022, 0.3335], ["Zn", "4e", 0, 0.25, 0.8309], ["Al", "4e", 0, 0.25, 0.1647], ["Al", "4e", 0, 0.25, 0.5045]], "relaxed_in": "r²SCAN", "starting_structure": "a calculated one from the Alexandria database"}, "ground_state": {"method": "r²SCAN", "program": "dft", "energy_above_hull_meV_per_atom": 51, "magnetic_order": "none"}, "notes_on_the_results": {"notes": ["The free electrons' plasma energy is 7.03 eV (7.2 along a, 7.5 along b and 6.5 along c). The plasmon is given for light polarised along b, where the crystal conducts best. With the transitions between bands, the lowest plasmon lies at 11.17 eV, where that polarisation's ε₁ rises through zero and ε₂, with the free electrons' part, is 1.5.", "For light polarised along b, the ε₂ of the transitions between bands is already over 1 at 0.3 eV, the lowest energy that is looked at, so no onset is given. A clear window, in which it stays under 1 just above the plasmon, is looked for only where the plasmon lies under 5 eV.", "At 633 nm, depending on the polarisation, it reflects 74% along a, 80% along b and 75% along c, a contrast of 5 points by the unrounded values.", "The absorption of a small sphere of it in water has no strong, clear peak between 0.5 and 5 eV, but rises to 180 μm² per μm³ by 5 eV. The sphere's plasmon needs ε₁ near −3.5 and a small ε₂.", "The remaining notes are on the crystal's structure and ground state.", "Another structure of this formula, one from Alexandria in space group Pmmn, lies 41 meV per atom below the crystal."]}, "run_times": {"this_property": ["r²SCAN single point with independent-particle optics (12 atoms, 324 k-points, 162-point k-mesh for the optics, 135 bands, k·p interpolation between the k-points): 4.0 min on 4 vCPUs (Intel Xeon)."]}}